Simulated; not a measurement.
{"formula": "CrBO3", "space_group": "R-3c", "property": "quasiparticle band gap", "method": {"name": "G₀W₀ from r²SCAN, without phonons or spin–orbit coupling, but for the values that name the coupling", "program": "VASP 6.6.1", "known_error": "In our tests on 16 magnetic insulators of 3d metals, G₀W₀ from r²SCAN missed the measured gap, mostly an optical one, by 0.35 eV on average and by 1.1 at worst, and was usually too narrow. Our tests of G₀W₀ on magnets broadened the response by 0.4 eV, and not by 0.1 as here, and didn't use VASP's spectral method."}, "notes": ["The d orbitals of Cr are filled as in the ground state, but neither r²SCAN nor G₀W₀ has a U.", "The least direct gap is taken within one spin.", "Excitations within a partly filled d shell can absorb light far below this gap.", "VASP gives the quasiparticle levels, in the ground state's magnetic order, and our own scripts extrapolate them in k-points and basis and interpolate them between k-points.", "Coordinates of k are in the reciprocal axes of the conventional cell.", "The remaining notes are on the crystal's structure and ground state.", "r²SCAN+U can choose the wrong magnetic order, or give one to a crystal that really has none."], "caution": "The crystal's structure or ground state is in some doubt; see the notes after the results.", "values": {"band_gap_eV": 4.14, "gap_type": "indirect, but nearly direct", "valence_top_at": "near k = (0.24, 0.38, 1)", "conduction_bottom_at": "zone-boundary point k = (0, 0.5, 1)", "least_direct_gap_eV": 4.22, "least_direct_gap_at": "zone-boundary point k = (0, 0.5, 1)", "numerical_error_eV": 0.08, "band_gap_with_spin_orbit_eV": 4.13, "band_gap_in_r²SCAN_eV": 2.39, "distance_between_the_two_spins'_valence_tops_eV": 1.78, "distance_between_the_two_spins'_conduction_bottoms_eV": 0.35, "quasiparticle_weight_at_valence_top": 0.73, "quasiparticle_weight_at_conduction_bottom": 0.72}, "structure": {"cell": {"a": 4.585, "c": 14.305}, "sites": [["Cr", "6b", 0, 0, 0], ["B", "6a", 0, 0, 0.25], ["O", "18e", 0.3, 0, 0.25]], "relaxed_in": "r²SCAN+U (U = 1 eV on Cr)", "starting_structure": "a measured one from the Crystallography Open Database"}, "ground_state": {"method": "r²SCAN+U", "program": "our DFT code", "energy_above_hull_meV_per_atom": 0, "band_gap_eV": 2.71, "magnetic_order": "ferromagnetic", "kind_of_order_is_decided_in_this_method": false}, "notes_on_the_results": {"notes": ["Both edges belong to the majority spin.", "The valence top of the majority spin lies 1.78 eV above the other spin's, and the conduction bottom of the majority spin lies 0.35 eV below the other spin's. The two bottoms lie 0.66 eV apart in r²SCAN+U and 0.39 eV apart in r²SCAN.", "By their charge within the atoms' spheres, at the nearest k-points that were calculated, the states at the top are 56% Cr d and 33% O p, and those at the bottom 84% Cr d. Those at the other spin's bottom are 80% Cr d. In these runs r²SCAN's own gap is 2.39 eV. The electrons' permittivity ε∞, in the RPA on r²SCAN's orbitals, is 4.3 on the finest mesh. The quasiparticles' weights Z are 0.73 at the top and 0.72 at the bottom.", "Convergence: meshes of 8 and 16 k-points, with the screening and the empty bands cut off at 100 eV, put the two edge states 4.27 eV apart. Extrapolating the mesh changes that by −0.02 eV, and extrapolating the basis by −0.10 eV. These steps are numerical, and only their sum is G₀W₀'s gap. The basis's effect was found on a coarse mesh, with cutoffs of up to 400 eV, and carried to these states by a fit on their orbitals. The gap's numerical error is about ±0.08 eV, mostly from the k-mesh. The error of the conduction bottoms' distance is about ±0.08 eV.", "With spin–orbit coupling and the spins along c, the gap is 4.13 eV and the two spins' conduction bottoms lie 0.35 eV apart. The shifts are those of like states in self-consistent r²SCAN+U, at the edges' k-points and others near them in energy. That run has a U of 4 eV, starts from the collinear filling of the d orbitals, and tries no other.", "The main G₀W₀ runs broaden the response by 0.1 eV, on 512 frequencies, and find the self-energy by VASP's spectral method, with their GW step on an unpatched build. Those for the basis's effect, of which only the differences are used, broaden it by 0.4 eV, on 128, with the same method and build. The numerical error has no term for either broadening, which can leave the gap too wide where the starting gap is narrow.", "The remaining notes are on the crystal's structure and ground state.", "The magnetic order is undecided, since the lowest states are too close to rank with confidence.", "The gap depends on the order: in r²SCAN+U and on the same k-points, another state, with opposed spins and no net moment, has a gap that is 0.26 eV wider."]}, "run_times": {"this_property": ["Our DFT code, r²SCAN+U single point with band energies (10 atoms, 448 k-points, bands at 2 k-points, spin-polarised): 13 s on 4 vCPUs (Intel Xeon)."]}}